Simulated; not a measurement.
{"formula": "LaCu2Au10", "space_group": "Fmmm", "property": "Bader charges", "method": {"name": "r²SCAN, with Bader's analysis of the density", "program": "our DFT code", "known_error": "In our tests on over 100 crystals, our DFT code's and VASP's mean charges of an element differed by 0.01 e in the median, and by about 0.3 e at most, in perchlorates, where our DFT code's match a calculation with all the electrons."}, "notes": ["Sites are numbered by element in the order of the structure's list, and are given only where an element's atoms differ by 0.05 e or more.", "A Bader charge is not an oxidation state: in a salt it's usually smaller, and in an alloy it also counts how the atoms share the space.", "Our own script averages the atoms' charges, and gives any maximum of the density on a bond between two like atoms of a non-metal or metalloid to those atoms.", "Electrons between the atoms, as in an electride, count as an atom's unless the density has a maximum there.", "The values leave out spin–orbit coupling."], "values": {"mean_charges_e": {"La": 1.81, "Cu": 0.33, "Au": -0.25}, "charges_of_unlike_sites_e": {"Au1": -0.14, "Au2": -0.3, "Au3": -0.25}, "mean_basin_volumes_Å3": {"La": 20.5, "Cu": 11.4, "Au": 19.4}}, "structure": {"cell": {"a": 5.433, "b": 13.031, "c": 13.404}, "sites": [["La", "4a", 0, 0, 0], ["Cu", "8e", 0.25, 0.25, 0], ["Au", "8d", 0.25, 0, 0.25], ["Au", "16m", 0, 0.1123, 0.3962], ["Au", "16m", 0, 0.1787, 0.1628]], "relaxed_in": "r²SCAN", "starting_structure": "a calculated one from the Alexandria database"}, "ground_state": {"method": "r²SCAN", "program": "our DFT code", "energy_above_hull_meV_per_atom": 9, "magnetic_order": "none"}, "run_times": {"this_property": ["Our DFT code, r²SCAN single point with Bader charges (13 atoms, 384 k-points): 20 s on 16 vCPUs (AMD EPYC)."]}}